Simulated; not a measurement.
{"formula": "Sr4Sn4O11", "space_group": "P1", "property": "spin–orbit splittings at the band edges", "method": {"name": "r²SCAN with spin–orbit coupling", "program": "dft", "known_error": "In our tests on 11 semiconductors with no atom heavier than tellurium, r²SCAN's split-off energies were typically 5% under the measured ones (in Carrier and Wei, arXiv:cond-mat/0403409), while its gaps are usually too narrow, and its spin splittings have had only one test against measurement (Sakano et al., arXiv:1205.3005)."}, "notes": ["The bands, and so the gap, were made self-consistent with spin–orbit coupling, with no atom moved.", "Coordinates of k are in the reciprocal axes of the conventional cell.", "The remaining notes are on the crystal's structure and ground state.", "The gap of an oxide of Zn, Cd, In or tetravalent Sn in r²SCAN is often half the real one."], "values": {"r²SCAN_gap_without_the_coupling_eV": 1.47, "r²SCAN_gap_with_the_coupling_eV": 1.47, "valence_top_at": "zone-boundary point k = (0.5, 0.5, 0)", "conduction_bottom_at": "zone-boundary point k = (0.5, 0, 0)", "valence_spin_splitting_meV": 0, "valence_spin_splitting_coefficient_α_eV_Å": 0.06, "conduction_spin_splitting_meV": 0, "conduction_spin_splitting_coefficient_α_eV_Å": 0.11}, "structure": {"cell": {"a": 5.747, "b": 5.7, "c": 8.214, "alpha": 89.32, "beta": 90.28, "gamma": 88.17}, "sites": [["Sr", "1a", 0, 0, 0], ["Sr", "1a", 0.005, 0.0402, 0.4917], ["Sr", "1a", 0.5056, 0.5621, 0.4919], ["Sr", "1a", 0.5125, 0.5194, 0.0011], ["Sn", "1a", 0.0113, 0.5227, 0.246], ["Sn", "1a", -0.0056, 0.5351, 0.747], ["Sn", "1a", 0.491, 0.0545, 0.7406], ["Sn", "1a", 0.5094, 0.0286, 0.2449], ["O", "1a", 0.0768, 0.531, -0.0051], ["O", "1a", 0.2262, 0.8054, 0.2761], ["O", "1a", 0.2371, 0.7741, 0.7084], ["O", "1a", 0.2952, 0.3114, 0.2906], ["O", "1a", 0.4427, 0.0465, 0.0028], ["O", "1a", 0.5812, -0.0035, 0.4863], ["O", "1a", 0.7291, 0.7407, 0.2074], ["O", "1a", 0.7179, 0.758, 0.7822], ["O", "1a", 0.8205, 0.2385, 0.7722], ["O", "1a", 0.7966, 0.2431, 0.2139], ["O", "1a", 0.9478, 0.5096, 0.4964]], "relaxed_in": "r²SCAN", "starting_structure": "a calculated one from the Open Quantum Materials Database"}, "ground_state": {"method": "r²SCAN", "program": "dft", "energy_above_hull_meV_per_atom": 76, "magnetic_order": "none"}, "notes_on_the_results": {"notes": ["Without the coupling, neither edge is a threefold level that lies clear of the other bands, so no split-off energy is given.", "Spins at the valence edge: the band's two branches lie within 1 meV of each other. Near the zone-boundary point k = (0.5, 0.5, 0) they part by 2αk, with a linear coefficient α of 0.06 eV Å roughly along [3 1 0], under 0.05 roughly along [0 0 1], and next to nothing at right angles to both. The spins mix Rashba's pattern with Dresselhaus's. Their component along any one axis makes up at most 89% of their squared length, with each direction of k weighted by its splitting squared. Rashba's pattern makes up 80% of the spins' squared length, with the same weights.", "Spins at the conduction edge: the band's two branches lie within 1 meV of each other. Near the zone-boundary point k = (0.5, 0, 0) they part by 2αk, with a linear coefficient α of 0.11 eV Å roughly along [3 1 0] and next to nothing across it. The spins keep mostly to one axis, roughly along [1 0 −1]. Their component along it makes up 96% of their squared length, with each direction of k weighted by its splitting squared. Rashba's pattern makes up 23% of the spins' squared length, with the same weights."]}, "run_times": {"this_property": ["r²SCAN+SOC single point with band energies (19 atoms, 36 k-points, with a search for the band edges over many further k-points): 81 s on 16 vCPUs (AMD EPYC)."]}}